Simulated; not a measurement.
{"series": "Defects on Sn's site in SnO2, at a charge of −1, as scatterers of heat", "what_changes": "the guest", "about": "These values are gathered from the members' own records, and the series may have further members that aren't given here. A pair of members is compared in the methods that have both. The methods disagree on it if two put it in opposite orders, each by more than any stated margin, and it's otherwise too close to tell if one is within that margin. Signs are counted likewise. A percentage is null where the mean size is within the margin. Agreement between methods doesn't show that they're right.", "quantities": [{"quantity": "the thermal resistivity that 1e20 defects per cm³ add at 300 K, in m K/kW", "methods_and_checks": ["Each value is from VASP's force constants in that method, our T-matrix for one defect, and phono3py's Boltzmann equation, with our own sum over the three lowest branches. HSE06 and PBEsol take part of their force constants from r²SCAN, so the three aren't independent. Scattering by free carriers is left out, and for dopants that give them the measured added resistivity is typically four times r²SCAN's. For other impurities r²SCAN's is typically off by a factor of 1.6, either way. Both missed our pass mark of 1.5. Defects nearly always lower the conductivity, so the tally of signs says little here."], "members": [{"member": "B", "note": "In r²SCAN the guest has moved 1.1 Å off the site of the Sn that it replaces, so it isn't a plain substitution, and is more like an interstitial beside a vacancy.", "r²SCAN": 15.1, "HSE06": 15.3, "PBEsol": 17.5}, {"member": "Mg", "r²SCAN": 9.51, "HSE06": 9.06, "PBEsol": 11.0}, {"member": "Al", "r²SCAN": 4.62, "HSE06": 4.4, "PBEsol": 5.42}, {"member": "Sc", "r²SCAN": 2.56, "HSE06": 2.52, "PBEsol": 2.9}, {"member": "Fe", "r²SCAN": 1.86, "HSE06": 1.82, "PBEsol": 2.17}, {"member": "Cu", "r²SCAN": 3.55, "HSE06": 3.13, "PBEsol": 4.6}, {"member": "Ga", "r²SCAN": 1.87, "HSE06": 1.84, "PBEsol": 2.29}, {"member": "Y", "r²SCAN": 3.7, "HSE06": 3.32, "PBEsol": 4.06}, {"member": "In", "r²SCAN": 1.47, "HSE06": 1.34, "PBEsol": 1.63}, {"member": "La", "r²SCAN": 11.7, "PBEsol": 12.9}, {"member": "Er", "r²SCAN": 6.93, "HSE06": 6.59, "PBEsol": 7.41}], "agreement": {"all methods": {"on_each_member's_sign": {"agree": 11, "disagree": 0}, "on_each_pair's_order": {"agree": 54, "disagree": 1}}, "PBEsol against r²SCAN": {"on_each_member's_sign": {"agree": 11, "disagree": 0}, "on_each_pair's_order": {"agree": 54, "disagree": 1}, "mean_difference": 0.819, "mean_absolute_difference_as_percent_of_the_mean_size": 14.3, "mean_absolute_difference_in_changes_between_members_as_percent_of_their_mean_size": 14.4}, "HSE06 against r²SCAN": {"on_each_member's_sign": {"agree": 10, "disagree": 0}, "on_each_pair's_order": {"agree": 45, "disagree": 0}, "mean_difference": -0.185, "mean_absolute_difference_as_percent_of_the_mean_size": 4.4, "mean_absolute_difference_in_changes_between_members_as_percent_of_their_mean_size": 5.4}}}, {"quantity": "the fall in the conductivity, as a mean over directions, at 300 K with 1e20 defects per cm³, in per cent", "methods_and_checks": ["Each value is from VASP's force constants in that method, our T-matrix for one defect, and phono3py's Boltzmann equation, with our own sum over the three lowest branches. HSE06 and PBEsol take part of their force constants from r²SCAN, so the three aren't independent. Scattering by free carriers is left out, and for dopants that give them the measured added resistivity is typically four times r²SCAN's. For other impurities r²SCAN's is typically off by a factor of 1.6, either way. Both missed our pass mark of 1.5. Defects nearly always lower the conductivity, so the tally of signs says little here."], "members": [{"member": "B", "note": "In r²SCAN the guest has moved 1.1 Å off the site of the Sn that it replaces, so it isn't a plain substitution, and is more like an interstitial beside a vacancy.", "r²SCAN": 41.7, "HSE06": 42.3, "PBEsol": 40.3}, {"member": "Mg", "r²SCAN": 31.1, "HSE06": 30.3, "PBEsol": 29.8}, {"member": "Al", "r²SCAN": 18.0, "HSE06": 17.4, "PBEsol": 17.3}, {"member": "Sc", "r²SCAN": 10.8, "HSE06": 10.8, "PBEsol": 10.1}, {"member": "Fe", "r²SCAN": 8.1, "HSE06": 8.0, "PBEsol": 7.7}, {"member": "Cu", "r²SCAN": 14.4, "HSE06": 13.0, "PBEsol": 15.1}, {"member": "Ga", "r²SCAN": 8.1, "HSE06": 8.1, "PBEsol": 8.1}, {"member": "Y", "r²SCAN": 14.9, "HSE06": 13.7, "PBEsol": 13.5}, {"member": "In", "r²SCAN": 6.5, "HSE06": 6.0, "PBEsol": 5.9}, {"member": "La", "r²SCAN": 35.6, "PBEsol": 33.3}, {"member": "Er", "r²SCAN": 24.7, "HSE06": 24.0, "PBEsol": 22.2}], "agreement": {"margin": 1.0, "all methods": {"on_each_member's_sign": {"agree": 11, "disagree": 0}, "on_each_pair's_order": {"agree": 53, "disagree": 0, "too_close_to_tell": 2}}, "PBEsol against r²SCAN": {"on_each_member's_sign": {"agree": 11, "disagree": 0}, "on_each_pair's_order": {"agree": 53, "disagree": 0, "too_close_to_tell": 2}, "mean_difference": -0.964, "mean_absolute_difference_as_percent_of_the_mean_size": 5.6, "mean_absolute_difference_in_changes_between_members_as_percent_of_their_mean_size": 7.9}, "HSE06 against r²SCAN": {"on_each_member's_sign": {"agree": 10, "disagree": 0}, "on_each_pair's_order": {"agree": 43, "disagree": 0, "too_close_to_tell": 2}, "mean_difference": -0.47, "mean_absolute_difference_as_percent_of_the_mean_size": 3.3, "mean_absolute_difference_in_changes_between_members_as_percent_of_their_mean_size": 5.5}}}, {"quantity": "the guest's mean stiffness against being moved alone, as a change in per cent from that of the atom that it replaces", "methods_and_checks": ["Each value is from VASP's force constants in that method, our T-matrix for one defect, and phono3py's Boltzmann equation, with our own sum over the three lowest branches. HSE06 and PBEsol take part of their force constants from r²SCAN, so the three aren't independent. Scattering by free carriers is left out, and for dopants that give them the measured added resistivity is typically four times r²SCAN's. For other impurities r²SCAN's is typically off by a factor of 1.6, either way. Both missed our pass mark of 1.5."], "members": [{"member": "B", "note": "In r²SCAN the guest has moved 1.1 Å off the site of the Sn that it replaces, so it isn't a plain substitution, and is more like an interstitial beside a vacancy.", "r²SCAN": 15.0, "HSE06": 21.0, "PBEsol": 21.0}, {"member": "Mg", "r²SCAN": -67.0, "HSE06": -60.0, "PBEsol": -64.0}, {"member": "Al", "r²SCAN": -48.0, "HSE06": -48.0, "PBEsol": -46.0}, {"member": "Sc", "r²SCAN": -38.0, "HSE06": -38.0, "PBEsol": -38.0}, {"member": "Fe", "r²SCAN": -51.0, "HSE06": -49.0, "PBEsol": -52.0}, {"member": "Cu", "r²SCAN": -43.0, "HSE06": -40.0, "PBEsol": -42.0}, {"member": "Ga", "r²SCAN": -47.0, "HSE06": -49.0, "PBEsol": -48.0}, {"member": "Y", "r²SCAN": -31.0, "HSE06": -30.0, "PBEsol": -29.0}, {"member": "In", "r²SCAN": -28.0, "HSE06": -28.0, "PBEsol": -26.0}, {"member": "La", "r²SCAN": -33.0, "PBEsol": -31.0}, {"member": "Er", "r²SCAN": -32.0, "HSE06": -30.0, "PBEsol": -29.0}], "agreement": {"margin": 2.0, "all methods": {"on_each_member's_sign": {"agree": 11, "disagree": 0}, "on_each_pair's_order": {"agree": 46, "disagree": 0, "too_close_to_tell": 9}}, "PBEsol against r²SCAN": {"on_each_member's_sign": {"agree": 11, "disagree": 0}, "on_each_pair's_order": {"agree": 51, "disagree": 0, "too_close_to_tell": 4}, "mean_difference": 1.73, "mean_absolute_difference_as_percent_of_the_mean_size": 5.3, "mean_absolute_difference_in_changes_between_members_as_percent_of_their_mean_size": 10.5}, "HSE06 against r²SCAN": {"on_each_member's_sign": {"agree": 10, "disagree": 0}, "on_each_pair's_order": {"agree": 38, "disagree": 0, "too_close_to_tell": 7}, "mean_difference": 1.9, "mean_absolute_difference_as_percent_of_the_mean_size": 5.7, "mean_absolute_difference_in_changes_between_members_as_percent_of_their_mean_size": 14.0}}}]}